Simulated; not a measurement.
{"formula": "Ba2YAg5S6", "space_group": "C2/m", "property": "vacancy", "of": {"defect": "Ba vacancy", "charge": 0}, "method": {"name": "r²SCAN supercell, relaxed in a fixed cell", "program": "dft", "known_error": "In 25 pure metals the vacancy's energy was 0.3 eV from the measured one on average and up to 1.1 eV off, and five vacancies other than O's in compounds with a gap were 0.2 to 1.1 eV too low; no alloy or metallic compound was checked, and of magnetic compounds only two oxides, whose O vacancies were 0.3 and 0.9 eV too high."}, "notes": ["It is in a supercell of 70 atoms that repeats every 11.2 Å.", "In the compound the chemical potential of Ba is at most its element's, and wherever it is lower, the vacancy costs less by as much.", "This functional tends to spread holes that may really be localised, with a distortion and a deep level, and no starting structure was made to localise a single one.", "Only the neutral defect was calculated, though in a crystal with a gap a charged one may cost less.", "The remaining notes are on the crystal's structure and ground state.", "r²SCAN puts Cu's and Ag's filled d levels too high, so such a compound's gap is typically 0.6 to 1.1 eV too narrow, and can close."], "caution": "Some of these results are doubtful; see the notes after them.", "structure": {"cell": {"a": 13.948, "b": 4.183, "c": 11.218, "beta": 95.14}, "sites": [["Ag", "2a", 0, 0, 0], ["Ag", "4i", 0.0185, 0, 0.2522], ["Ag", "4i", 0.3557, 0, 0.0419], ["Ba", "4i", 0.2537, 0, 0.7036], ["Y", "2d", 0, 0.5, 0.5], ["S", "4i", 0.1253, 0, 0.4527], ["S", "4i", 0.1586, 0, 0.1007], ["S", "4i", 0.4126, 0, 0.2673]], "relaxed_in": "r²SCAN", "starting_structure": "a calculated one from the Materials Project"}, "values": {"formation_energy_with_its_atom_put_in_its_element_eV": 6.38, "the_same_with_no_atom_moved_eV": 6.74, "element_as": "bcc Ba (space group Im-3m)", "change_of_net_moment_muB": 0.0}, "ground_state": {"method": "r²SCAN", "program": "dft", "energy_above_hull_meV_per_atom": 0, "magnetic_order": "none"}, "notes_on_the_results": {"notes": ["Relaxing moves the nearest atoms: 7 S by 0.03 to 0.13 Å outwards.", "The crystal's gap in r²SCAN is 1.63 eV, and the vacancy leaves 2.0 holes in the valence band or near it. Electrons or holes crowd the band of so small a cell, and an estimate of that, 0.10 eV, has been taken off the energy. Even so, the vacancy's energy can lie 0.5 eV from a lone one's.", "A learned potential (PET-OMat) gave DFT its first guess, and found no other low minimum by pushing the atoms around this vacancy. Four further starting structures for DFT had a new bond between two of the vacancy's anions. Those gave no clearly lower form."]}, "run_times": {"this_property": ["The learned potential PET-OMat, relaxations of a supercell with a vacancy (69 atoms, 1 defect position): 45 s on 16 vCPUs (AMD EPYC).", "r²SCAN relaxation in a fixed cell, 6 runs (5 k-points): from 33 s (69 atoms, 5 steps) to 79 s (69 atoms, 10 steps) on 16 vCPUs (AMD EPYC), summing to 5.8 min.", "r²SCAN single point, 12 runs (69 atoms): from 22 s (5 k-points) to 69 s (5 k-points, spin-polarised) on 16 vCPUs (AMD EPYC), summing to 9.2 min.", "r²SCAN single point, 2 runs (14 atoms): 9 s (25 k-points) and 14 s (60 k-points) on 4 vCPUs (AMD EPYC).", "Together these used 4.2 vCPU-hours.", "Its runs, timed or not, include those on the perfect crystal, but not any shared ones behind its element's energy."]}}